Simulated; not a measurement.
{"series": "Wet etching by water, with 3 further water molecules: MCl₂(H₂O)–OM(OH)₂(H₂O)", "what_changes": "the element M", "about": "These values are gathered from the members' own records, and the series may have further members that aren't given here. A pair of members is compared in the methods that have both. The methods disagree on it if two put it in opposite orders, each by more than any stated margin, and it's otherwise too close to tell if one is within that margin. Signs are counted likewise. A percentage is null where the mean size is within the margin. Agreement between methods doesn't show that they're right.", "quantities": [{"quantity": "the free-energy barrier at 25 °C, in kJ/mol, as the largest rise from the separate reactants, their complex or an intermediate", "methods_and_checks": ["Each cluster is a free molecule, whose name gives the bond that breaks after a dash, or as atoms 1 and 2 of its SMILES, and one step's rate isn't a film's etch rate. The functionals' values are def2-TZVPD single points by PySCF 2.15.1, in SMD water unless another continuum is named, on B3LYP-D4's structures, which a learned potential proposed, and with B3LYP-D4's vibrations. Any CCSD(T) is Psi4 1.11's DLPNO, with MP2's correction to the basis limit and ωB97M-V's solvation. The separate reactants are the cluster alone, and the etchant with its waters, each at 1 mol/L but for water, which is pure. Every method's barrier is along the path whose top is the lowest found by ωB97M-V, though it may start from a minimum beside that path, and every method's highest free energy is on that same path, which needn't be the lowest by the other methods. These calculations missed their check against measurements. ωB97M-V's barriers are 13 kJ/mol (17%) off on average for molecules in water, and order 49 of 53 clearly different pairs rightly, but its differences are about as far off as the measured ones are large. Against films' etch rates it's 27 kJ/mol (30%) off for Si, Ge and their compounds, and 44 (54%) too low for metals' oxides. It orders only 24 of 35 clear pairs of films rightly, and wrongly makes nitride faster than silica in dilute HF, and Ge slower than Si in H₂O₂.", "A metal starts with at most four neighbours here, fewer than it has in many solids, and so may react far more easily than its film. Its levels include its uptake of water, which is taken to be fast, so they aren't like for like with a nonmetal's. It can take up only the case's own few waters, which it shares with any second metal, so it may still have too few."], "members": [{"member": "AlCl₂(H₂O)–OAl(OH)₂(H₂O)", "note": "Hydrolysis. The cluster's form has OH(Al) and OH(Al)(Al) in place of the named form's O(Al)(Al) and OH₂(Al), since none was found that is clearly lower by ωB97M-V.", "ωB97M-V": 47.6, "PBE0-D3(BJ)": 53.8, "r²SCAN-D4": 46.9, "LC-ωPBE-D3(BJ)": 50.1, "ωB97M-V in C-PCM": 55.5}, {"member": "GaCl₂(H₂O)–OGa(OH)₂(H₂O)", "note": "Hydrolysis. The cluster's form has OH(Ga) and OH(Ga)(Ga) in place of the named form's O(Ga)(Ga) and OH₂(Ga), since none was found that is clearly lower by ωB97M-V.", "ωB97M-V": 28.0, "PBE0-D3(BJ)": 34.8, "r²SCAN-D4": 30.3, "LC-ωPBE-D3(BJ)": 36.2, "ωB97M-V in C-PCM": 24.1}, {"member": "InCl₂(H₂O)–OIn(OH)₂(H₂O)", "note": "Hydrolysis. The cluster's form has OH(In) and OH(In)(In) in place of the named form's O(In)(In) and OH₂(In), since none was found that is clearly lower by ωB97M-V.", "ωB97M-V": 37.8, "PBE0-D3(BJ)": 39.6, "r²SCAN-D4": 35.9, "LC-ωPBE-D3(BJ)": 38.9, "ωB97M-V in C-PCM": 36.8}, {"member": "ScCl₂(H₂O)–OSc(OH)₂(H₂O)", "note": "Hydrolysis. The cluster's form has OH(Sc) and OH(Sc)(Sc) in place of the named form's O(Sc)(Sc) and OH₂(Sc), since none was found that is clearly lower by ωB97M-V.", "ωB97M-V": 60.4, "PBE0-D3(BJ)": 49.9, "r²SCAN-D4": 49.3, "LC-ωPBE-D3(BJ)": 56.6, "ωB97M-V in C-PCM": 64.9}, {"member": "YCl₂(H₂O)–OY(OH)₂(H₂O)", "note": "Hydrolysis. The cluster's form has OH(Y) and OH(Y)(Y) in place of the named form's O(Y)(Y) and OH₂(Y), since none was found that is clearly lower by ωB97M-V.", "ωB97M-V": 58.3, "PBE0-D3(BJ)": 47.2, "r²SCAN-D4": 49.2, "LC-ωPBE-D3(BJ)": 53.3, "ωB97M-V in C-PCM": 73.4}], "agreement": {"margin": 4.0, "all methods": {"on_each_member's_sign": {"agree": 5, "disagree": 0}, "on_each_pair's_order": {"agree": 6, "disagree": 1, "too_close_to_tell": 3}}, "PBE0-D3(BJ) against ωB97M-V": {"on_each_member's_sign": {"agree": 5, "disagree": 0}, "on_each_pair's_order": {"agree": 7, "disagree": 1, "too_close_to_tell": 2}, "mean_difference": -1.36, "mean_absolute_difference_as_percent_of_the_mean_size": 15.7, "mean_absolute_difference_in_changes_between_members_as_percent_of_their_mean_size": 61.5}, "r²SCAN-D4 against ωB97M-V": {"on_each_member's_sign": {"agree": 5, "disagree": 0}, "on_each_pair's_order": {"agree": 7, "disagree": 0, "too_close_to_tell": 3}, "mean_difference": -4.1, "mean_absolute_difference_as_percent_of_the_mean_size": 10.8, "mean_absolute_difference_in_changes_between_members_as_percent_of_their_mean_size": 41.3}, "LC-ωPBE-D3(BJ) against ωB97M-V": {"on_each_member's_sign": {"agree": 5, "disagree": 0}, "on_each_pair's_order": {"agree": 7, "disagree": 0, "too_close_to_tell": 3}, "mean_difference": 0.6, "mean_absolute_difference_as_percent_of_the_mean_size": 8.9, "mean_absolute_difference_in_changes_between_members_as_percent_of_their_mean_size": 38.3}, "ωB97M-V in C-PCM against ωB97M-V": {"on_each_member's_sign": {"agree": 5, "disagree": 0}, "on_each_pair's_order": {"agree": 9, "disagree": 0, "too_close_to_tell": 1}, "mean_difference": 4.52, "mean_absolute_difference_as_percent_of_the_mean_size": 14.0, "mean_absolute_difference_in_changes_between_members_as_percent_of_their_mean_size": 55.0}}}, {"quantity": "the path's highest free energy above the separate reactants at 25 °C, in kJ/mol", "methods_and_checks": ["Each cluster is a free molecule, whose name gives the bond that breaks after a dash, or as atoms 1 and 2 of its SMILES, and one step's rate isn't a film's etch rate. The functionals' values are def2-TZVPD single points by PySCF 2.15.1, in SMD water unless another continuum is named, on B3LYP-D4's structures, which a learned potential proposed, and with B3LYP-D4's vibrations. Any CCSD(T) is Psi4 1.11's DLPNO, with MP2's correction to the basis limit and ωB97M-V's solvation. The separate reactants are the cluster alone, and the etchant with its waters, each at 1 mol/L but for water, which is pure. Every method's barrier is along the path whose top is the lowest found by ωB97M-V, though it may start from a minimum beside that path, and every method's highest free energy is on that same path, which needn't be the lowest by the other methods. These calculations missed their check against measurements. ωB97M-V's barriers are 13 kJ/mol (17%) off on average for molecules in water, and order 49 of 53 clearly different pairs rightly, but its differences are about as far off as the measured ones are large. Against films' etch rates it's 27 kJ/mol (30%) off for Si, Ge and their compounds, and 44 (54%) too low for metals' oxides. It orders only 24 of 35 clear pairs of films rightly, and wrongly makes nitride faster than silica in dilute HF, and Ge slower than Si in H₂O₂.", "A metal starts with at most four neighbours here, fewer than it has in many solids, and so may react far more easily than its film. Its levels include its uptake of water, which is taken to be fast, so they aren't like for like with a nonmetal's. It can take up only the case's own few waters, which it shares with any second metal, so it may still have too few."], "members": [{"member": "AlCl₂(H₂O)–OAl(OH)₂(H₂O)", "ωB97M-V": 5.4, "PBE0-D3(BJ)": 17.6, "r²SCAN-D4": 1.1, "LC-ωPBE-D3(BJ)": 10.9, "ωB97M-V in C-PCM": -10.0}, {"member": "GaCl₂(H₂O)–OGa(OH)₂(H₂O)", "ωB97M-V": 24.6, "PBE0-D3(BJ)": 21.3, "r²SCAN-D4": 13.4, "LC-ωPBE-D3(BJ)": 29.0, "ωB97M-V in C-PCM": 10.3}, {"member": "InCl₂(H₂O)–OIn(OH)₂(H₂O)", "ωB97M-V": -15.1, "PBE0-D3(BJ)": 1.2, "r²SCAN-D4": -29.4, "LC-ωPBE-D3(BJ)": -5.2, "ωB97M-V in C-PCM": -45.0}, {"member": "ScCl₂(H₂O)–OSc(OH)₂(H₂O)", "ωB97M-V": -54.7, "PBE0-D3(BJ)": -35.8, "r²SCAN-D4": -54.6, "LC-ωPBE-D3(BJ)": -46.8, "ωB97M-V in C-PCM": -89.1}, {"member": "YCl₂(H₂O)–OY(OH)₂(H₂O)", "ωB97M-V": -53.2, "PBE0-D3(BJ)": -36.6, "r²SCAN-D4": -55.9, "LC-ωPBE-D3(BJ)": -48.1, "ωB97M-V in C-PCM": -101.1}], "agreement": {"margin": 4.0, "all methods": {"on_each_member's_sign": {"agree": 3, "disagree": 1, "too_close_to_tell": 1}, "on_each_pair's_order": {"agree": 8, "disagree": 0, "too_close_to_tell": 2}}, "PBE0-D3(BJ) against ωB97M-V": {"on_each_member's_sign": {"agree": 4, "disagree": 0, "too_close_to_tell": 1}, "on_each_pair's_order": {"agree": 8, "disagree": 0, "too_close_to_tell": 2}, "mean_difference": 12.1, "mean_absolute_difference_as_percent_of_the_mean_size": 44.0, "mean_absolute_difference_in_changes_between_members_as_percent_of_their_mean_size": 22.5}, "r²SCAN-D4 against ωB97M-V": {"on_each_member's_sign": {"agree": 4, "disagree": 0, "too_close_to_tell": 1}, "on_each_pair's_order": {"agree": 9, "disagree": 0, "too_close_to_tell": 1}, "mean_difference": -6.48, "mean_absolute_difference_as_percent_of_the_mean_size": 21.3, "mean_absolute_difference_in_changes_between_members_as_percent_of_their_mean_size": 17.2}, "LC-ωPBE-D3(BJ) against ωB97M-V": {"on_each_member's_sign": {"agree": 5, "disagree": 0}, "on_each_pair's_order": {"agree": 9, "disagree": 0, "too_close_to_tell": 1}, "mean_difference": 6.56, "mean_absolute_difference_as_percent_of_the_mean_size": 21.4, "mean_absolute_difference_in_changes_between_members_as_percent_of_their_mean_size": 6.4}, "ωB97M-V in C-PCM against ωB97M-V": {"on_each_member's_sign": {"agree": 4, "disagree": 1}, "on_each_pair's_order": {"agree": 9, "disagree": 0, "too_close_to_tell": 1}, "mean_difference": -28.4, "mean_absolute_difference_as_percent_of_the_mean_size": 92.7, "mean_absolute_difference_in_changes_between_members_as_percent_of_their_mean_size": 39.7}}}, {"quantity": "the free energy of the whole reaction with the neutral reagent, between separate molecules with no explicit water at 25 °C, in kJ/mol", "methods_and_checks": ["Each cluster is a free molecule, whose name gives the bond that breaks after a dash, or as atoms 1 and 2 of its SMILES, and one step's rate isn't a film's etch rate. The functionals' values are def2-TZVPD single points by PySCF 2.15.1, in SMD water unless another continuum is named, on B3LYP-D4's structures, which a learned potential proposed, and with B3LYP-D4's vibrations. Any CCSD(T) is Psi4 1.11's DLPNO, with MP2's correction to the basis limit and ωB97M-V's solvation. The separate reactants are the cluster alone, and the etchant with its waters, each at 1 mol/L but for water, which is pure.", "Against eight measured equilibria, ωB97M-V's net reactions are 28 kJ/mol (109%) too favourable for the four in which HF replaces a borate's OH, and 6 (47%) off on average for the rest."], "members": [{"member": "AlCl₂(H₂O)–OAl(OH)₂(H₂O)", "note": "The form of [OH][Al]([OH])(<-[OH2])[O][Al](<-[OH2])([Cl])[Cl] that is used has OH(Al) and OH(Al)(Al) in place of the named form's O(Al)(Al) and OH₂(Al), since none was found that is clearly lower by ωB97M-V.", "ωB97M-V": 37.5, "PBE0-D3(BJ)": 44.5, "r²SCAN-D4": 43.0, "LC-ωPBE-D3(BJ)": 42.1, "CCSD(T)": 37.1, "ωB97M-V in C-PCM": 46.5}, {"member": "GaCl₂(H₂O)–OGa(OH)₂(H₂O)", "note": "The form of [OH][Ga]([OH])(<-[OH2])[O][Ga](<-[OH2])([Cl])[Cl] that is used has OH(Ga) and OH(Ga)(Ga) in place of the named form's O(Ga)(Ga) and OH₂(Ga), since none was found that is clearly lower by ωB97M-V.", "ωB97M-V": 38.1, "PBE0-D3(BJ)": 44.1, "r²SCAN-D4": 43.2, "LC-ωPBE-D3(BJ)": 42.6, "CCSD(T)": 35.6, "ωB97M-V in C-PCM": 46.1}, {"member": "InCl₂(H₂O)–OIn(OH)₂(H₂O)", "note": "The form of [OH][In]([OH])(<-[OH2])[O][In](<-[OH2])([Cl])[Cl] that is used has OH(In) and OH(In)(In) in place of the named form's O(In)(In) and OH₂(In), since none was found that is clearly lower by ωB97M-V.", "ωB97M-V": 41.2, "PBE0-D3(BJ)": 46.3, "r²SCAN-D4": 44.8, "LC-ωPBE-D3(BJ)": 46.3, "CCSD(T)": 41.1, "ωB97M-V in C-PCM": 45.7}, {"member": "ScCl₂(H₂O)–OSc(OH)₂(H₂O)", "note": "The form of [OH][Sc]([OH])(<-[OH2])[O][Sc](<-[OH2])([Cl])[Cl] that is used has OH(Sc) and OH(Sc)(Sc) in place of the named form's O(Sc)(Sc) and OH₂(Sc), since none was found that is clearly lower by ωB97M-V.", "ωB97M-V": 34.6, "PBE0-D3(BJ)": 41.3, "r²SCAN-D4": 37.8, "LC-ωPBE-D3(BJ)": 38.9, "CCSD(T)": 37.1, "ωB97M-V in C-PCM": 33.8}, {"member": "YCl₂(H₂O)–OY(OH)₂(H₂O)", "note": "The form of [OH][Y]([OH])(<-[OH2])[O][Y](<-[OH2])([Cl])[Cl] that is used has OH(Y) and OH(Y)(Y) in place of the named form's O(Y)(Y) and OH₂(Y), since none was found that is clearly lower by ωB97M-V.", "ωB97M-V": 39.2, "PBE0-D3(BJ)": 45.9, "r²SCAN-D4": 42.7, "LC-ωPBE-D3(BJ)": 43.3, "CCSD(T)": 40.5, "ωB97M-V in C-PCM": 45.8}], "agreement": {"margin": 4.0, "all methods": {"on_each_member's_sign": {"agree": 5, "disagree": 0}, "on_each_pair's_order": {"agree": 0, "disagree": 0, "too_close_to_tell": 10}}, "PBE0-D3(BJ) against ωB97M-V": {"on_each_member's_sign": {"agree": 5, "disagree": 0}, "on_each_pair's_order": {"agree": 2, "disagree": 0, "too_close_to_tell": 8}, "mean_difference": 6.3, "mean_absolute_difference_as_percent_of_the_mean_size": 16.5, "mean_absolute_difference_in_changes_between_members_as_percent_of_their_mean_size": null}, "r²SCAN-D4 against ωB97M-V": {"on_each_member's_sign": {"agree": 5, "disagree": 0}, "on_each_pair's_order": {"agree": 2, "disagree": 0, "too_close_to_tell": 8}, "mean_difference": 4.18, "mean_absolute_difference_as_percent_of_the_mean_size": 11.0, "mean_absolute_difference_in_changes_between_members_as_percent_of_their_mean_size": null}, "LC-ωPBE-D3(BJ) against ωB97M-V": {"on_each_member's_sign": {"agree": 5, "disagree": 0}, "on_each_pair's_order": {"agree": 2, "disagree": 0, "too_close_to_tell": 8}, "mean_difference": 4.52, "mean_absolute_difference_as_percent_of_the_mean_size": 11.9, "mean_absolute_difference_in_changes_between_members_as_percent_of_their_mean_size": null}, "CCSD(T) against ωB97M-V": {"on_each_member's_sign": {"agree": 5, "disagree": 0}, "on_each_pair's_order": {"agree": 0, "disagree": 0, "too_close_to_tell": 10}, "mean_difference": 0.16, "mean_absolute_difference_as_percent_of_the_mean_size": 3.6, "mean_absolute_difference_in_changes_between_members_as_percent_of_their_mean_size": null}, "ωB97M-V in C-PCM against ωB97M-V": {"on_each_member's_sign": {"agree": 5, "disagree": 0}, "on_each_pair's_order": {"agree": 2, "disagree": 0, "too_close_to_tell": 8}, "mean_difference": 5.46, "mean_absolute_difference_as_percent_of_the_mean_size": 15.2, "mean_absolute_difference_in_changes_between_members_as_percent_of_their_mean_size": null}}}]}